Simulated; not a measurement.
{"formula": "Nd(SO4)(OH)", "space_group": "P2_1/c", "property": "point defect", "of": {"defect": "O vacancy", "site": ["O", "4e", 0.3014, 0.6654, 0.4386]}, "method": {"name": "DD-RSH-CAM supercell at one k-point, with the atoms held where r²SCAN left them after a search in PBEsol, and corrected for its size", "program": "VASP 6.6.1, with our DFT code for the band gap and the permittivities, and pydefect 0.10.1 for the correction", "known_error": "Seven anion vacancies' levels were 0.2 eV from measured ones on average."}, "notes": ["VASP then ran DD-RSH-CAM on five of the defect's structures and on the perfect cell, with the atoms held. Those are the states that were stable in r²SCAN or might become so, and the hybrid hasn't tested any other charge. The valence-band top is the perfect cell's highest level, moved by r²SCAN's step from its k-point to the true top, and the gap of 9.6 eV is DD-RSH-CAM's by our DFT code. The 4f electrons of Nd are held in the core, so any band edge, level or trapping that they would bring is left out. DD-RSH-CAM's share of exact exchange falls from 100% at short range to 33% at long range, which is the inverse of the crystal's electronic permittivity, and is half way between at 0.3 Å.", "Only the nearest neighbours are listed, so longer bonds may be left out.", "The remaining notes are on the crystal's structure and ground state.", "Nd is calculated as trivalent, with its 4f electrons held in the core, so their moment and levels are left out. Its PAW file is pslibrary's, regenerated with an added f projector that was set by agreement with VASP.", "The gap in r²SCAN is usually too narrow, but the 4f levels that are left out, above all Pr's and Tb's, can really lie inside a wide gap, and make the real one narrower still."], "caution": "Some of these results are doubtful; see the notes after them.", "structure": {"cell": {"a": 4.491, "b": 12.491, "c": 7.043, "beta": 111.34}, "sites": [["Nd", "4e", 0.1642, 0.0644, 0.3019], ["H", "4e", 0.2101, 0.6543, 0.9742], ["S", "4e", 0.4052, 0.1455, 0.8869], ["O", "4e", 0.198, 0.0687, 0.9488], ["O", "4e", 0.2278, 0.2455, 0.8185], ["O", "4e", 0.2363, 0.5852, 0.0413], ["O", "4e", 0.3014, 0.6654, 0.4386], ["O", "4e", 0.4717, 0.0963, 0.7157]], "relaxed_in": "r²SCAN", "starting_structure": "a measured one from the Crystallography Open Database"}, "values": {"host_band_gap_eV": 9.6, "stable_charges": [2, 0, -1], "further_charges_may_be_stable": true, "transition_levels": [{"charges": "+2/0", "above_valence_band_eV": 4.44, "below_conduction_band_eV": 5.16}, {"charges": "0/-1", "above_valence_band_eV": 7.98, "below_conduction_band_eV": 1.63}]}, "ground_state": {"method": "r²SCAN", "program": "our DFT code", "energy_above_hull_meV_per_atom": 0, "magnetic_order_without_4f_moments": "none"}, "notes_on_the_results": {"notes": ["Charges from +2 to −2 were calculated, in a supercell of 128 atoms whose images lie 9.6 Å apart. There, at one mean-value k-point, away from Γ, VASP relaxed twelve defect structures with PBEsol, and then, with r²SCAN, the best at each charge that the defect held. A relaxation stops, often at its first step in the second functional, once it is predicted to gain under 4 meV more in the first or 8 meV in the second, and that gain is counted. One that runs out of steps may have up to 50 meV left. The size correction (after Kumagai and Oba) uses a static permittivity of 7.7 to 10.5 by axis. Of three sites it is on the one that is lowest at a charge of +2, by 0.42 and 1.89 eV in PBEsol. Its other charges were started only there, and on another site its levels may differ. Of the five sites that O has, only three were calculated.", "A charge of −2 isn't counted, since its last carriers may belong to the host, and stay near the defect only in so small a cell. But it may be a real state of the defect.", "As the Fermi level rises through the gap, the defect's charge seems to go from +2 to 0, then −1, then −2. (+2/0) lies 4.44 eV above the valence-band top and 5.16 eV below the conduction-band bottom. It takes more than one electron at once (negative U), and there the charge +1 lies 0.97 eV higher. (0/−1) lies 7.98 eV above the valence-band top and 1.63 eV below the conduction-band bottom. (−1/−2) isn't settled, and came out 8.99 eV above the valence-band top and 0.61 eV below the conduction-band bottom.", "Counting from the valence-band top, the study from r²SCAN's energies, in HSE06's gap of 7.4 eV, has (+2/0) at 2.63 eV; (0/−1) at 6.66 eV. That puts (+2/0) 4.76 eV and (0/−1) 0.72 eV below HSE06's conduction-band bottom.", "At a charge of +2, one O atom nearby moves 1.3 Å towards the site, and then has 1 H at 1.11 Å and 1 S at 1.58 Å. At a charge of 0, its nearest S (at first 1.46 Å away) moves about 0.15 Å inwards. At a charge of −1, with one unpaired electron and 92% of the atoms' spin on two Nd, its nearest S (at first 1.46 Å away) moves about 0.15 Å inwards. At a charge of −2, its nearest S (at first 1.46 Å away) moves about 0.15 Å inwards.", "At a charge of −2, DD-RSH-CAM leaves a force of 2.4 eV/Å, net of any in the perfect cell, on an atom, so that state might gain up to some tenths of an eV by relaxing.", "In the study in r²SCAN, the last electron at a charge of −1 is bound hardly more deeply, if at all, than one that traps itself in the perfect crystal, which gains 0.84 eV with its self-interaction avoided. So it may belong or pass to the host, and that charge may not be stable. In our tests on nine oxides of Zn, Cd or main-group metals, DD-RSH-CAM's gap was always wider than the measured one, by 0.7 eV on average. So this gap may be too wide, and levels may lie nearer one edge or both than is given."]}, "run_times": {"this_property": ["Our DFT code, r²SCAN DFPT permittivity and Born charges with their ground state (32 atoms, 24 k-points): 2.2 min on 16 vCPUs (Intel Xeon).", "Our DFT code, RPA@r²SCAN dielectric matrix at one q-point with its ground state (32 atoms, 3 k-points, 1,535 empty bands, 150 eV screening cutoff): 63 s on 16 vCPUs (Intel Xeon).", "Our DFT code, DD-RSH-CAM single point (32 atoms, 12 k-points): 96 s on 16 vCPUs (Intel Xeon).", "Our DFT code, DD-RSH-CAM's screened stand-in single point with band energies (32 atoms, 12 k-points, bands at 4 k-points): 3.5 min on 16 vCPUs (Intel Xeon).", "Our DFT code, r²SCAN single point (32 atoms, 24 k-points): 28 s on 4 vCPUs (Intel Xeon).", "Our DFT code, HSE06 single point with band energies (32 atoms, 12 k-points, bands at 4 k-points): 2.2 min on 16 vCPUs (Intel Xeon).", "Our DFT code, r²SCAN single point with band energies (32 atoms, 56 k-points, bands at 4 k-points): 10 s on 16 vCPUs (Intel Xeon).", "Our DFT code, r²SCAN DFPT Γ-point phonons, permittivity and Born charges with their ground state (32 atoms, 24 k-points): 18 min on 16 vCPUs (Intel Xeon).", "pydefect, finite-size charge corrections, 18 runs: 2 to 6 s each on 4 vCPUs, summing to 58 s.", "Its runs, timed or not, include those on the perfect crystal, and the semilocal search for the defect's structures."]}}